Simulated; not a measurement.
{"formula": "IrIn2", "space_group": "Fddd", "property": "surface energy and work function", "of": {"face": "(0 1 0)", "termination": "In, with Ir2In2 at 0.95 Å beneath it as cut"}, "method": {"name": "r²SCAN on a slab", "program": "dft", "known_error": "In our r²SCAN tests, work functions were 0.2 eV too low on average and up to 0.7 (37 faces of 16 crystals), and five elements' mean surface energies within 21% of measurement; compounds' are untested."}, "notes": ["The surface stress is rough: in our test on one face of a metal, it went from 0.8 to 1.9 N/m with the mesh and the thickness.", "The cut breaks 24.8 In–In (3.06 to 3.45 Å), 16.6 Ir–In (2.82 to 2.88 Å) and 4.1 Ir–Ir (2.83 Å) bonds per nm², for the two new faces together.", "The slab is bare and stoichiometric. A learned potential (PET-OMat) chose its cut and starting positions, from which r²SCAN relaxed it. A reconstruction may have been missed, and no other thickness was tried.", "The values leave out spin–orbit coupling.", "The remaining notes are on the crystal's structure and ground state.", "A real form can lie above another if it is made at high pressure or temperature. DFT can also misrank two forms, as r²SCAN puts rutile above anatase, and hcp Co above bcc."], "structure": {"origin_choice": 2, "cell": {"a": 5.356, "b": 9.92, "c": 18.046}, "sites": [["Ir", "16g", 0.125, 0.125, 0.256], ["In", "16f", 0.125, 0.2793, 0.125], ["In", "16g", 0.125, 0.125, 0.5388]], "relaxed_in": "r²SCAN", "starting_structure": "a calculated one from the Materials Project", "slab": {"atoms": 36, "thickness_A": 14.9, "surface_cell": {"a": 5.36, "b": 9.41, "gamma": 73.5}}}, "values": {"surface_energy_J_per_m2": 1.02, "work_function_eV": 4.36, "tensile_surface_stress_averaged_over_directions_N_per_m": 1.2, "outer_atoms_move_out_from_slab_middle_A": {"In": 0.07}}, "ground_state": {"method": "r²SCAN", "program": "dft", "energy_above_hull_meV_per_atom": 29, "magnetic_order": "none"}, "notes_on_the_results": {"notes": ["Another cut of this face gives 1.03 J/m².", "The remaining notes are on the crystal's structure and ground state.", "The crystal lies 29 meV per atom above another structure of this formula, one from Alexandria in space group Fm-3m."]}, "run_times": {"this_property": ["The learned potential PET-OMat, first guess at the structure, which DFT may not use (12 atoms): 8 s on 4 vCPUs (AMD EPYC).", "The learned potential PET-OMat, screening and relaxations of candidate slabs, 3 runs (at most 112 atoms): from 36 s (1 face) to 3.2 min (14 faces) on 16 vCPUs (Intel Xeon), summing to 4.5 min.", "r²SCAN relaxation in a fixed cell, 5 runs (cell with vacuum): from 2.8 min (24 atoms, 49 k-points, 5 steps) to 10 min (48 atoms, 28 k-points, 4 steps) on 16 vCPUs (AMD EPYC), summing to 33 min.", "r²SCAN single point, 9 runs: from 42 s (12 atoms, 924 k-points) to 4.6 min (36 atoms, 66 k-points, cell with vacuum) on 16 vCPUs (AMD EPYC), summing to 17 min.", "Together these used 14 vCPU-hours.", "These runs were for 5 cuts of its faces together."]}}